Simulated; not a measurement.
{"formula": "BiPdSbO6", "space_group": "P312", "property": "relaxed structure and formation energy", "method": {"name": "r²SCAN", "program": "dft", "known_error": "On oxides and halides in our tests, it missed measured formation enthalpies by 0.07 eV per atom and volumes by 1% on average. Its competing phases and elements may have used one too. Put on one zero, their energies agreed within 0.13 meV per atom in nine of ten, but about one magnetic run in fifty ended in another state."}, "notes": ["A learned potential took the relaxation's first steps, and DFT finished it. No distortion of lower symmetry was looked for, except any that an order of spins or orbitals brings, so the crystal may be unstable against one.", "The values with spin–orbit coupling rest on a further run, with no atom moved. All the others leave it out. In our tests on four compounds of Pb, formation energies lay 0.12 eV per atom below measured enthalpies on average without the coupling, and 0.03 below with it.", "The hull is built from a list of measured and predicted phases of these elements, in the same method. Most of those were relaxed by a learned potential and then loosely by DFT, which in a few left the potential's cell as it was.", "In our tests the cohesive energies of 22 transition metals missed by 0.4 eV per atom on average, and a compound carries its elements' errors in proportion.", "Without spin–orbit coupling, which lowers free atoms of Tl, Pb, Bi and Po, the cohesive energy is too high.", "In our tests on compounds of Rh, Ir, Pd, Pt or Au with oxygen or a halogen, the gap in r²SCAN was typically 30 to 50% narrower than HSE06's, which may itself be too wide.", "With spin–orbit coupling a gap in r²SCAN is usually too narrow, so it needn't be nearer the real one than the gap without."], "structure": {"cell": {"a": 5.238, "c": 4.995}, "sites": [["Bi", "1a", 0, 0, 0], ["Pd", "1d", "1/3", "2/3", 0.5], ["Sb", "1f", "2/3", "1/3", 0.5], ["O", "6l", -0.001, 0.364, 0.2809]], "relaxed_in": "r²SCAN", "before_relaxation": {"source": "a calculated one, made by putting other elements into a structure from the Materials Project or the Crystallography Open Database and relaxing it with the learned potential PET-OMat", "space_group": "P312", "cell": {"a": 5.3, "c": 5.014}, "sites": [["Bi", "1a", 0, 0, 0], ["Pd", "1d", "1/3", "2/3", 0.5], ["Sb", "1f", "2/3", "1/3", 0.5], ["O", "6l", 0.0001, 0.3645, 0.2788]]}}, "values": {"formation_energy_eV_per_atom": -1.161, "energy_above_hull_meV_per_atom": 0, "cohesive_energy_eV_per_atom": 4.05, "band_gap_eV": 1.21, "gap_is_direct": false, "least_direct_gap_eV": 1.76, "density_g_per_cm3": 7.46, "volume_Å3_per_atom": 13.19, "magnetic_order": "none", "formation_energy_with_spin_orbit_eV_per_atom": -1.098, "band_gap_with_spin_orbit_eV": 0.93, "least_direct_gap_with_spin_orbit_eV": 1.52, "dimensions_of_bonding": 3, "is_polar": false, "nearest_neighbours_Å": {"Sb–O": 1.99, "Pd–O": 2.0, "Bi–O": 2.37}, "neighbours": {"Bi": "6 O at 2.37 Å [BiO₆ octahedron]", "Pd": "6 O at 2.00 Å [PdO₆ octahedron, angles 81 to 93°]", "Sb": "6 O at 1.99 Å [SbO₆ octahedron, angles 82 to 93°]", "O": "1 Sb at 1.99 Å, 1 Pd at 2.00 Å (Sb–O–Pd 98°) and 1 Bi at 2.37 Å"}, "shortest_distances_of_other_pairs_Å": {"Pd–Sb": 3.02, "Bi–Pd": 3.92, "Bi–Sb": 3.92}, "lowest_mixture_of_other_formulas": [{"formula": "BiSbO4", "space_group": "C2/c", "share_of_atoms": 0.667, "formation_energy_eV_per_atom": -1.516, "structure_is_from": "the Materials Project"}, {"formula": "PdO2", "space_group": "Pnnm", "share_of_atoms": 0.333, "formation_energy_eV_per_atom": -0.449, "structure_is_by_analogy": true}], "energy_above_that_mixture_meV_per_atom": -1}, "notes_on_the_results": {"notes": ["Through its 6 O, Bi shares corners with 6 Pd and 6 Sb. Through its 6 O, Pd shares edges with 3 Sb, and corners with 6 Bi. Through its 6 O, Sb shares edges with 3 Pd, and corners with 6 Bi.", "The formation energy is relative to rhombohedral Bi, fcc Pd (ferromagnetic in r²SCAN, unlike the real metal; the moments lower that metal by about 10 meV per Pd atom), rhombohedral Sb and O₂ molecules.", "Another structure of this formula, one from Alexandria in space group P-31c, lies 1 meV per atom below the crystal, which counts as a tie, and has nearly the same volume.", "No moments survive from a start with parallel spins.", "The band gap is indirect, from a point near k = (0.65, −0.31, 0.08) to a point near k = (0.33, 0.33, 0.35). The least direct gap lies at a point near k = (0.37, 0.25, 0.33). Here k is in the reciprocal axes of the conventional cell."]}, "run_times": {"relaxation_and_ground_state": ["The learned potential PET-MAD, first guess at the structure, which DFT may not use (9 atoms): 10 s on 4 vCPUs (Intel Xeon).", "r²SCAN single point, 3 runs (9 atoms): from 7 s (4×4×4 k-mesh) to 12 s (392 k-points) on 4 vCPUs (AMD EPYC), summing to 27 s.", "r²SCAN relaxation (9 atoms, 96 k-points, 5 steps): 11 s on 4 vCPUs (AMD EPYC).", "r²SCAN single point with band energies, 3 runs (9 atoms, 96 k-points): from 7 s (bands at 33 k-points) to 14 s (bands at 83 k-points) on 4 vCPUs (AMD EPYC), summing to 30 s.", "r²SCAN+SOC single point with band energies (9 atoms, 4×4×4 k-mesh, bands at 11 k-points): 15 s on 4 vCPUs (AMD EPYC).", "r²SCAN+SOC single point with band energies (9 atoms, 4×4×4 k-mesh, with a search for the band edges over many further k-points): 10 s on 16 vCPUs (AMD EPYC).", "Together these used 8.9 vCPU-minutes."]}}